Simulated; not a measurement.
{"formula": "CrTeCl", "space_group": "P3m1", "property": "effective masses", "method": {"name": "r²SCAN+rVV10 without spin–orbit coupling or phonons, as the bare bands' conductivity masses, averaged over each edge's carriers at 300 K", "program": "The DFT code and BoltzTraP2 26.3.1", "known_error": "We have no test on magnets, whose masses depend strongly on the functional."}, "notes": ["A carrier's mass is the harmonic mean over directions.", "The distance to the next band is the least at one k-point, among the states within 0.1 eV of the edge.", "Spin–orbit coupling on its heavy atoms can change the masses markedly.", "Spin–orbit coupling splits a degenerate valence top, and can make the holes' density-of-states mass lighter.", "The moments are held in their order, which a real crystal may have lost at 300 K. Another order, even of nearly the same energy, can halve or double a heavy mass.", "Values are capped at 50 mₑ. A heavier mass is only rough, and the interpolation's noise can make it far too light.", "The remaining notes are on the crystal's structure and ground state.", "Without a U, the gap in r²SCAN+rVV10 of a compound with moments on an open d shell can be several times too narrow.", "With spin–orbit coupling a gap in r²SCAN+rVV10 is usually too narrow, so it needn't be nearer the real one than the gap without.", "r²SCAN+rVV10 can choose the wrong magnetic order, or give one to a crystal that really has none."], "structure": {"cell": {"a": 3.694, "c": 12.424}, "sites": [["Cr", "1a", 0, 0, 0], ["Cr", "1b", "1/3", "2/3", 0.458], ["Te", "1a", 0, 0, 0.5865], ["Te", "1c", "2/3", "1/3", 0.8713], ["Cl", "1b", "1/3", "2/3", 0.1092], ["Cl", "1c", "2/3", "1/3", 0.3486]], "relaxed_in": "r²SCAN+rVV10", "starting_structure": "a calculated one from the Alexandria database"}, "values": {"electron_mass_mₑ": 2.2, "electron_masses_by_direction_mₑ": {"in the ab plane": 1.5, "along c": "over 50"}, "electron_density_of_states_mass_mₑ": 4.3, "effective_density_of_conduction_states_at_300_K_per_cm3": 2.2e+20, "distance_to_the_next_conduction_band_of_its_spin_eV": 0.07, "hole_mass_mₑ": 0.82, "hole_masses_by_direction_mₑ": {"in the ab plane": 0.55, "along c": "over 50"}, "hole_density_of_states_mass_mₑ": 1.8, "effective_density_of_valence_states_at_300_K_per_cm3": 5.9e+19, "distance_to_the_next_valence_band_of_its_spin_eV": 0.0}, "ground_state": {"method": "r²SCAN+rVV10", "program": "dft", "energy_above_hull_meV_per_atom": 14, "magnetic_order": "antiferromagnetic"}, "notes_on_the_results": {"notes": ["Electrons: 1.48 mₑ in the ab plane and over 64000 along c, with a harmonic mean of 2.22. Their density-of-states mass, with all bands and valleys, is 4.25 mₑ. At the edge's own wavevector, the next band of its spin lies 0.07 eV higher. Among the states within 0.1 eV of the edge, that vertical distance is no smaller.", "Holes: 0.55 mₑ in the ab plane and over 670 along c, with a harmonic mean of 0.82. Their density-of-states mass, with all bands and valleys, is 1.76 mₑ. Two bands of one spin meet at the edge, to within 5 meV.", "The magnetic cell is twice as large as the crystal's primitive cell. That folds the bands, so the next band can be the same one, brought from another wavevector.", "The remaining notes are on the crystal's structure and ground state.", "The crystal's relaxation began in space group Cm with 6 atoms in the primitive cell, and ended within 0.03 Å of the higher symmetry of space group P3m1."]}, "run_times": {"this_property": ["r²SCAN+rVV10 single point with band energies, 6 runs (12 atoms, 120 k-points, spin-polarised): from 37 s (bands at 59 k-points) to 1.7 min (bands at 320 k-points) on 16 vCPUs (Intel Xeon), summing to 7.3 min.", "BoltzTraP2, band interpolation and Boltzmann transport (12 atoms, 12 bands, 734 irreducible k-points): 30 s on 4 vCPUs (Intel Xeon).", "Together these used 2.0 vCPU-hours."]}}